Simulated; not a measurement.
{"formula": "AgAu3Si", "space_group": "Amm2", "property": "plasma frequency and Fermi velocity", "method": {"name": "r²SCAN", "program": "The DFT code and BoltzTraP2 26.3.1", "known_error": "In our tests on 28 metals, its plasma frequencies missed the measured ones by 13% in the median and were mostly too high, most of all in the magnets Fe and FeSn, at 1.7 and 2.6 times the measured."}, "notes": ["BoltzTraP2 interpolated the bands from 1274 irreducible k-points. The sums over the Fermi surface are at 300 K, without spin–orbit coupling. The plasma frequency is Drude's, unscreened. All electrons are taken to have one mean free path λ, which isn't calculated. Correlations that make electrons heavier are left out."], "values": {"plasma_frequency_eV": 4.37, "rms_fermi_velocity_1e5_m_per_s": 6.87, "resistivity_times_mean_free_path_1e-16_ohm_m2": 18.9, "lowest_plasma_frequency_eV": 3.53, "highest_plasma_frequency_eV": 5.54, "resistivity_times_mean_free_path_along_best_axis_1e-16_ohm_m2": 11.7, "resistivity_times_mean_free_path_along_worst_axis_1e-16_ohm_m2": 30.1}, "structure": {"cell": {"a": 2.926, "b": 12.814, "c": 9.915}, "sites": [["Ag", "2a", 0, 0, 0], ["Ag", "2b", 0.5, 0, 0.4961], ["Au", "4d", 0, 0.1087, 0.2902], ["Au", "4d", 0, 0.1091, 0.7004], ["Au", "4e", 0.5, 0.1869, 0.0567], ["Si", "4e", 0.5, 0.2311, 0.8249]], "relaxed_in": "r²SCAN", "starting_structure": "a calculated one from the Alexandria database"}, "ground_state": {"method": "r²SCAN", "program": "dft", "energy_above_hull_meV_per_atom": 110, "magnetic_order": "none"}, "notes_on_the_results": {"notes": ["The plasma frequency is 5.54 eV along a, 3.76 along b and 3.53 along c, with a root mean square of 4.37. On their own k-mesh, these sums have 0.29 states per eV and atom at the Fermi level.", "The resistivity times λ is 11.7 × 10⁻¹⁶ Ω m² along a, 24.6 along b and 30.1 along c, with a harmonic mean of 18.9."]}, "run_times": {"this_property": ["r²SCAN single point with band energies (10 atoms, 224 k-points, bands at 74 k-points): 56 s on 4 vCPUs (Intel Xeon).", "r²SCAN single point with band energies, 7 runs (10 atoms, 224 k-points): from 28 s (bands at 192 k-points) to 60 s (bands at 320 k-points) on 16 vCPUs (Intel Xeon), summing to 4.8 min.", "BoltzTraP2, band interpolation and Boltzmann transport, 4 runs (10 atoms): from 9 s (6 bands, 74 irreducible k-points) to 20 s (7 bands, 1,274 irreducible k-points) on 4 vCPUs (AMD EPYC), summing to 52 s.", "Together these used 84 vCPU-minutes."]}}